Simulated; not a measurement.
{"formula": "C4H10N2O10Zn", "space_group": "C2/c", "property": "refractive index and optical absorption", "method": {"name": "r²SCAN+rVV10 by independent particles, moved to HSE06's gap, without excitons, local fields, phonons or spin–orbit coupling", "program": "dft", "known_error": "In our tests on 54 crystals with direct gaps over 1.2 eV, it missed the refractive index measured below the gap by 3% on average, while Abbe numbers were about a quarter too high, and absorption near the edge was often only half the measured."}, "notes": ["Local fields would lower the index and the absorption most for light polarised perpendicular to its chains.", "The nitrate ion also absorbs light near 4.1 eV, by an excitation within the ion, which a band gap leaves out (in water at 303 nm: Holliman et al., 2017, Sci. Rep. 7, 11105).", "Coordinates of k are in the reciprocal axes of the conventional cell.", "The remaining notes are on the crystal's structure and ground state.", "The gap in r²SCAN+rVV10 is typically 20 to 30% too narrow, by our tests."], "values": {"refractive_index_at_long_wavelengths": 1.61, "electronic_permittivity": 2.58, "refractive_index_at_589_nm": 1.62, "refractive_index_at_589_nm_by_polarisation": {"along b": 1.57, "at 20° from a": 1.62, "at 19° from c": 1.68}, "birefringence_at_long_wavelengths": 0.108, "birefringence_at_589_nm": 0.114, "abbe_number": 54, "onset_of_direct_absorption_at_1_per_μm_eV": 5.7, "onset_above_band_gap_eV": 0.24, "onset_of_direct_absorption_at_10_per_μm_eV": 6.17, "direct_absorption_at_589_nm_per_μm": 0, "efficiency_of_an_ideal_solar_cell_0.5_μm_thick_by_direct_absorption_percent": 0.0}, "structure": {"cell": {"a": 13.507, "b": 7.086, "c": 9.852, "beta": 91.21}, "sites": [["N", "8f", 0.1539, 0.0829, 0.2736], ["H", "8f", 0.0295, 0.3759, 0.1209], ["H", "8f", 0.0617, 0.172, 0.4865], ["H", "8f", 0.1621, 0.2599, 0.9862], ["H", "8f", 0.174, 0.3561, 0.7622], ["H", "8f", 0.1711, 0.5117, 0.9788], ["Zn", "4e", 0, 0.8125, 0.25], ["C", "8f", 0.0238, 0.4031, 0.0116], ["C", "8f", 0.1259, 0.3893, 0.9512], ["O", "8f", 0.0392, 0.2658, 0.5526], ["O", "8f", 0.0807, 0.0311, 0.3474], ["O", "8f", 0.1107, 0.3827, 0.8062], ["O", "8f", 0.1574, 0.0241, 0.1563], ["O", "8f", 0.2176, 0.1885, 0.3252]], "relaxed_in": "r²SCAN+rVV10", "starting_structure": "a measured one from the Crystallography Open Database"}, "ground_state": {"method": "r²SCAN+rVV10", "program": "dft", "energy_above_hull_meV_per_atom": 477, "magnetic_order": "none"}, "notes_on_the_results": {"notes": ["Every transition is moved up by 1.50 eV, which makes the least direct gap 5.48 eV, as in HSE06. That is also its band gap, to within 0.02 eV.", "The transition across r²SCAN+rVV10's least direct gap, at the zone-boundary point k = (1, 0, 0), is weak: its Kane energy 2|p|²/m is 0.01 eV, as a mean over polarisations. The first transition at that point whose mean Kane energy is 1 eV or more lies 1.47 eV higher.", "Some polarisation reaches 1 per μm at 5.59 eV, and at 5.96 eV all of them do, a spread of 0.37 eV. The first polarisation lies at 26° from c and the last along b, 90° apart. In between, the strongest absorption falls back to 1.1 per μm, at 5.88 eV.", "Up to 12 eV, the mean ε₂, smoothed by 0.1 eV, has peaks of 0.52 at 6.4 eV and 4.7 at 7.2 eV.", "The onsets share the error of HSE06's gap. In our tests on crystals other than halides to which it gave 4 to 6 eV, HSE06 missed 14 measured band gaps by 0.4 eV on average, nearly always too narrow, and 28 edges of absorption by as much, either way."]}, "run_times": {"this_property": ["HSE06 single point with band energies (54 atoms, 18 k-points, bands at 5 k-points): 51 s on 16 vCPUs (AMD EPYC).", "r²SCAN+rVV10 single point with independent-particle optics, 2 runs (54 atoms, 36 k-points): 24 s (1 k-point for the optics, 79 empty bands) and 4.5 min (121 empty bands, k·p interpolation between the k-points) on 16 vCPUs (AMD EPYC).", "Together these used 92 vCPU-minutes."]}}